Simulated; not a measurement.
{"formula": "Fe2Ni5", "space_group": "C2/c", "property": "orbital make-up of the electronic states", "method": {"name": "r²SCAN, with Löwdin's projections of the states", "program": "our DFT code", "known_error": "In our tests on 61 crystals, our DFT code and VASP agreed within 0.05 eV on a centre and 1 point on a share nine times in ten, but another choice of orbitals often changes a share by 10 to 60% of itself, and typically moves a centre by 0.1 eV, or by 0.3 for an early metal's d and 0.7 for a metal's p."}, "notes": ["Our DFT code projects the states on free atoms' orbitals, made orthogonal by Löwdin's method, and our own script averages over energy, so counts and shares are approximate.", "A shell's centre is the mean energy of the middle 80% of its filled states, over all its element's atoms, and its marks are the means around their 10% and 90% points. Its count includes its share of the bonds, so a formally empty shell has one too.", "Energies are from the Fermi level, and states are counted down to −12 eV. A shell may have gaps between its marks, so its centre is a mean and needn't be a level. Weight in a distant band can pull a mark far out, and the centre too.", "Densities of states are of both spins, and are converged to about 5%, except beside narrow peaks and in dips. Those at the Fermi level are averaged over about 0.1 eV, so beside a steep edge they take in its tail.", "The rest of the states lies in shells that aren't named, such as most elements' outer s, or in no orbital, as between the atoms. Most metals' empty p shells aren't projected on, so their neighbours' counts and shares take in part of that weight.", "The remaining notes are on the crystal's structure and ground state.", "r²SCAN puts the magnetic metals Cr, Fe and Co too low in energy beside many of their compounds, so one that has been made can seem unstable, most of all where that element is among its competing phases.", "r²SCAN can give a metal moments that are too large, or that the real one lacks, and can choose the wrong order."], "values": {"filled_shells": {"Fe 3d": {"electrons_per_atom": 6.6, "centre_eV": -3.46, "lower_mark_eV": -5.3, "upper_mark_eV": -1.2}, "Ni 3d": {"electrons_per_atom": 8.8, "centre_eV": -2.43, "lower_mark_eV": -4.4, "upper_mark_eV": -1.0}}, "states_at_the_fermi_level_per_eV_per_atom": 0.88, "mean_states_per_eV_per_atom_in_ranges_from_the_fermi_level": {"−1.5 to 0 eV": 1.36, "−0.3 to 0 eV": 0.7, "0 to 0.3 eV": 0.96, "0 to 1.5 eV": 0.89}, "shares_at_the_fermi_level_percent": {"Ni 3d": 66, "Fe 3d": 22, "the rest": 13}, "states_at_the_fermi_level_per_eV_per_atom_of_its_element": {"Fe 3d": 0.67, "Ni 3d": 0.81}}, "structure": {"cell": {"a": 11.104, "b": 4.288, "c": 6.444, "beta": 93.59}, "sites": [["Fe", "8f", 0.0763, 0.1754, 0.1067], ["Ni", "4e", 0, 0.6737, 0.25], ["Ni", "8f", 0.1418, 0.3278, 0.4652], ["Ni", "8f", 0.2137, 0.1703, 0.8203]], "relaxed_in": "r²SCAN", "starting_structure": "a calculated one from the Alexandria database"}, "ground_state": {"method": "r²SCAN", "program": "our DFT code", "energy_above_hull_meV_per_atom": 74, "magnetic_order": "ferromagnetic"}, "notes_on_the_results": {"notes": ["Within 1.5 eV of the Fermi level the density of states, per eV and atom and averaged over about 0.1 eV, is highest (3.37) at −1.40 eV. It stays above half of that from −2.23 to −1.12 eV, which reaches beyond those 1.5 eV. Within 1.5 eV of the Fermi level it is lowest (0.66) at −0.15 eV."]}, "run_times": {"this_property": ["Our DFT code, r²SCAN single point with density of states (14 atoms, 486 k-points, 2,890-point k-mesh for the density of states, spin-polarised): 4.0 min on 16 vCPUs (AMD EPYC)."]}}